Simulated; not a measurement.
{"property": "core-level binding energies and their shifts (XPS)", "surface": "AlN(0001), with three F for every four top Al atoms", "species": "ZrCl4 (zirconium tetrachloride), adsorbed whole. Its Zr is bonded to 2 F of the surface; 2 of its Cl are each bonded to 1 Al of the surface. Within the slab 5 Al–F bonds opened and 1 Al–F bond formed.", "structure_from": "r²SCAN+rVV10 in our DFT code relaxed it, after a search with a learned potential. It's the lowest structure found in which the adsorbate stays whole, and its reactions, which may lead lower, weren't searched for. In that functional it lies at -3.45 eV from the clean slab and the free adsorbate.", "series": ["Core levels after adsorption of the compounds MCl4 on AlN(0001), with three F for every four top Al atoms, changing the central atom M", "Core levels after adsorption of ZrCl4 on F-ended (0001) faces of semiconductors, changing the compound", "Core levels after adsorption of ZrCl4 on AlN(0001), changing how the surface is ended"], "slab": "The slab was cut from the bulk crystal, with 4 bilayers, and H on three in four of the back's N atoms, which fills its bands. The lowest 2 bilayers and those H are held. The top's arrangement is the lowest in DFT of several that annealing with the learned potential PET-MAD-S proposed. Here its cell has 48 N, 48 Al, 9 H, 9 F, Zr and 4 Cl in all, on 1.00 nm², which makes 1.00 of the added species per nm². The slab is undoped, so the field of the crystal's spontaneous polarisation isn't screened by carriers. Its lowest empty level lies at its back, which narrows its gap and can take an adsorbate's electron. In the pattern that was calculated for this cell, two F in three lean into uneven bridges.", "definition": "A binding energy is the energy that takes one electron out of that atom's core shell, with the other electrons relaxed and the nuclei held, as in the main line of an X-ray photoelectron spectrum (XPS). It counts from the clean face's vacuum level, with the substrate's own lines held where they are on the clean face, as spectra are aligned in practice. A measured spectrum counts from the sample's Fermi level, and so lies several eV lower, so it's the distances between the lines here, the substrate's included, that compare with one. A shift is this line less the other, so that a positive one is a higher binding energy. Its initial-state part is the change in the depth of the shell's Kohn–Sham level without a hole, and its final-state part is the rest, which is negative where the hole is better screened. Satellites, multiplets and vibrations are left out.", "method": "Plane-wave PAW DFT in VASP 6.6.1, in r²SCAN, HSE06 and PBEsol, all on that one structure, with a cutoff of 450 eV, real-space projectors, Gaussian smearing of 0.05 eV, the Γ point, and the Coulomb kernel cut off across the vacuum. The PAW files are N_GW, Al_GW, H, F, Zr_sv and Cl_GW. Each energy is the difference of two self-consistent total energies, with and without the hole (ΔSCF). The hole is spherical and has no spin, and the rest of the core is frozen. The runs have no spin. The electron leaves the slab. Our own classical correction turns the thin slab, with a hole in every cell, into a thick solid with one hole. It treats the hole as a charge in a layered dielectric (after Komsa and Pasquarello, Phys. Rev. Lett. 110, 095505, 2013), whose permittivity is the slab's own answer to a field in r²SCAN. With a hole the bands' fillings are held, with few or no empty bands, so VASP's warnings of too few bands and of their order are expected. The energy is minimised until a step gains under 3 meV, or for at most 16 steps (twice, if those still gain over 30), in PBEsol from the ground state's orbitals, and then in each other functional from the last one's. That aims at the state which grows out of the ground state, though where the hole pulls an empty level down, electrons can drift into it. Charges are Bader's, from critic2, and count the hole's own. They're only a rough guide to a shift, since a hole makes its atom's basin swell, and the border between two atoms of one element moves easily. So a species' gain of Bader electrons overstates what the hole draws from the slab, most of all where its atom is bonded to the surface. A bond here is a distance within about 0.4 Å of the sum of two covalent radii.", "scale": "The calculation gives only differences, so each functional is made to match one measured line of each element, which no shift depends on: Zr 3d5/2 at 178.8 eV from the Fermi level in zirconium (as given by the X-Ray Data Booklet), with HSE06 made to match r²SCAN on ZrCl4 gas instead; Cl 2p3/2 at 207.39 eV in HCl gas (as given by Beach, 1985); Al 2p3/2 at 72.7 eV from the Fermi level in aluminium (as given by Preobrajenski et al., 2021), with HSE06 made to match r²SCAN on AlCl3 gas instead; F 1s at 694.31 eV in HF gas (as given by Beach, 1985); N 1s at 405.52 eV in NH3 gas (as given by Jana and Herbert, 2023). ", "known_errors": "Our lab check was on OH, water and small molecules on oxides, half of them on TiO₂. r²SCAN missed 14 measured shifts between two lines of one element in one sample by 0.30 eV on average, or 11% of their mean size (HSE06 by 0.31 eV and PBEsol by 0.29 eV), and by 1.1 at most, and had the right sign in 14 of the 14 of 0.2 eV or more. It missed 4 distances between lines of unlike elements by 0.34 eV on average, or 0.16% (HSE06 by 0.26 eV and PBEsol by 0.53 eV), and by 0.5 at most. That met our own marks. It had no case like this one, with such a species on this sort of substrate, so these values' errors may be larger. A transition metal's own line in a compound is less sure: r²SCAN missed 6 measured shifts of Ti, Cr, Fe and Co between gases by 0.45 eV on average, or 18% (HSE06 by 0.30 eV). The scale of Zr and Al is set in a metallic crystal, and carries over to other materials less well. On such scales r²SCAN's binding energies of gases were off from measurements by -0.1 to +0.1 eV for Sn, -1.2 to -0.3 eV for Ti, -1.1 to -0.3 eV for Cr, +0.3 to +0.4 eV for Fe and +0.2 to +0.9 eV for Co (at most 0.3%), and no other element was tested. A distance between such a line and another element's has that error too, and shifts between like compounds should be surer. On the molecules by which we chose the PAW files, r²SCAN's shifts differed on average from those of all-electron PySCF, whose whole core relaxes, by 0.05 eV for Zr (2%; 4 molecules; 0.05 eV in the final-state part alone), 0.09 eV for Cl (3%; 7 molecules; 0.03 eV in the final-state part alone), 0.15 eV for Al (6%; 6 molecules; 0.09 eV in the final-state part alone), 0.03 eV for F (3%; 8 molecules; 0.01 eV in the final-state part alone) and 0.04 eV for N (1%; 8 molecules; 0.02 eV in the final-state part alone). In tests on a few insulators and semiconductors, a line moved by 0.03 eV on average and 0.16 at most with the holes twice as far apart, at the same coverage (21 holes, in PBEsol); by 0.03 eV on average and 0.10 at most with a thicker slab (9 holes, in PBEsol); by 0.01 eV on average and 0.08 at most with a finer k-mesh (15 holes, in PBEsol); by 0.03 eV on average and 0.13 at most with a cutoff of 600 eV and exact projectors (9 holes, in r²SCAN). Between our thin slabs of one compound, the distance of the substrate's own lines from each other varies by up to about 0.4 eV (0.7 in SrTiO₃). No shift of a surface species from a free molecule was checked against measurements, and such a one also has the error of the face's vacuum level. The lines are for this coverage, and include the field of the species in the other cells. In three PBEsol tests outside metals, a quarter of the coverage moved a line by 0.14 to 0.37 eV, or 14 to 27% of the species' change to the vacuum level. A line also depends on its structure: bonds 0.02 Å shorter moved one molecule's Hf 4f by 0.22 eV.", "substrate": {"about": "Its own lines are of a hole on one atom near the clean slab's middle, which is only 5 Å under its outermost atoms, moved by their initial-state shifts to the mean of that element's atoms there.", "doubt": "This polar slab has a field of its own, which tilted the inner levels by about 0.38 eV a bilayer in a PBEsol test of one ending. That lowers the top's lines against the substrate's own by roughly 0.55 eV, which isn't taken out, and can be most of a shift.", "binding_energy_eV": {"Al 2p3/2": {"r²SCAN": 80.04, "HSE06": 80.06, "PBEsol": 79.88}, "N 1s": {"r²SCAN": 403.33, "HSE06": 403.48, "PBEsol": 403.47}}, "standard_deviation_of_those_atoms'_levels_in_r²SCAN_eV": {"Al": 0.25, "N": 0.09}, "electronic_permittivity_in_the_slab's_middle_in_r²SCAN": 4.3, "change_of_the_vacuum_level_from_the_clean_face's_in_r²SCAN_eV": 0.56}, "lines": [{"line": "Zr 3d5/2", "atom": "Zr1", "which_is": "Zr in ZrCl4, bonded to 4 Cl, and to 2 F of the surface", "atoms_like_it_with_itself": 1, "bond_lengths_ang": {"Cl": [2.3, 2.31, 2.61, 2.66], "surface F": [2.13, 2.14]}, "height_over_the_clean_face's_outermost_heavy_atom_ang": 1.4, "binding_energy_eV": {"r²SCAN": 189.2, "HSE06": 189.27, "PBEsol": 188.75}, "shifts": [{"from": "free ZrCl4's Zr bonded to 4 Cl", "eV": {"r²SCAN": -0.15, "HSE06": -0.09, "PBEsol": -0.2}, "initial-state_part_in_r²SCAN_eV": 0.89, "final-state_part_in_r²SCAN_eV": -1.04}], "in_r²SCAN": {"bader_charge_without_and_with_the_hole_e": [2.51, 2.46], "species'_gain_of_bader_electrons_with_the_hole": 0.22, "correction_for_the_hole's_images_already_included_eV": 3.69}}, {"line": "Cl 2p3/2", "atom": "Cl2", "which_is": "Cl in ZrCl4, bonded to Zr, and to Al of the surface", "atoms_like_it_with_itself": 2, "bond_lengths_ang": {"Zr": [2.61], "surface Al": [2.29]}, "height_over_the_clean_face's_outermost_heavy_atom_ang": 0.6, "binding_energy_eV": {"r²SCAN": 205.58, "HSE06": 205.62, "PBEsol": 205.56}, "shifts": [{"from": "free ZrCl4's Cl bonded to Zr", "eV": {"r²SCAN": -0.42, "HSE06": -0.41, "PBEsol": -0.45}, "initial-state_part_in_r²SCAN_eV": 0.66, "final-state_part_in_r²SCAN_eV": -1.08}], "in_r²SCAN": {"bader_charge_without_and_with_the_hole_e": [-0.7, 0.02], "species'_gain_of_bader_electrons_with_the_hole": 0.15, "correction_for_the_hole's_images_already_included_eV": 3.47}}, {"line": "Cl 2p3/2", "atom": "Cl3", "which_is": "Cl in ZrCl4, bonded to Zr", "atoms_like_it_with_itself": 2, "bond_lengths_ang": {"Zr": [2.3]}, "height_over_the_clean_face's_outermost_heavy_atom_ang": 2.9, "binding_energy_eV": {"r²SCAN": 204.87, "HSE06": 204.9, "PBEsol": 204.92}, "shifts": [{"from": "free ZrCl4's Cl bonded to Zr", "eV": {"r²SCAN": -1.13, "HSE06": -1.13, "PBEsol": -1.09}, "initial-state_part_in_r²SCAN_eV": -0.14, "final-state_part_in_r²SCAN_eV": -0.99}], "in_r²SCAN": {"bader_charge_without_and_with_the_hole_e": [-0.52, 0.14], "species'_gain_of_bader_electrons_with_the_hole": 0.14, "correction_for_the_hole's_images_already_included_eV": 3.82}}, {"line": "Al 2p3/2", "atom": "Al4", "which_is": "surface Al bonded to 3 N, and to Cl of the species", "atoms_like_it_with_itself": 2, "bond_lengths_ang": {"N": [1.87, 1.88, 1.9], "species Cl": [2.29]}, "height_over_the_clean_face's_outermost_heavy_atom_ang": -1.7, "binding_energy_eV": {"r²SCAN": 80.34, "HSE06": 80.37, "PBEsol": 80.14}, "shifts": [{"from": "the substrate's own line", "eV": {"r²SCAN": 0.3, "HSE06": 0.31, "PBEsol": 0.26}, "initial-state_part_in_r²SCAN_eV": 0.23, "final-state_part_in_r²SCAN_eV": 0.07}], "in_r²SCAN": {"bader_charge_without_and_with_the_hole_e": [2.39, 2.62], "correction_for_the_hole's_images_already_included_eV": 3.21}}, {"line": "F 1s", "atom": "F5", "which_is": "surface F bonded to Al, and to Zr of the species", "atoms_like_it_with_itself": 2, "bond_lengths_ang": {"Al": [1.72], "species Zr": [2.14]}, "height_over_the_clean_face's_outermost_heavy_atom_ang": -0.1, "binding_energy_eV": {"r²SCAN": 692.4, "HSE06": 692.37, "PBEsol": 692.28}, "in_r²SCAN": {"bader_charge_without_and_with_the_hole_e": [-0.84, -0.06], "range_of_the_like_atoms'_initial-state_shifts_from_this_one_eV": [0.0, 0.06], "correction_for_the_hole's_images_already_included_eV": 3.43}}, {"line": "Al 2p3/2", "atom": "Al6", "which_is": "surface Al bonded to F and 3 N", "atoms_like_it_with_itself": 2, "bond_lengths_ang": {"F": [1.65], "N": [1.91, 1.92, 1.92]}, "height_over_the_clean_face's_outermost_heavy_atom_ang": -1.7, "binding_energy_eV": {"r²SCAN": 79.73, "HSE06": 79.75, "PBEsol": 79.55}, "shifts": [{"from": "the substrate's own line", "eV": {"r²SCAN": -0.31, "HSE06": -0.31, "PBEsol": -0.32}, "initial-state_part_in_r²SCAN_eV": -0.7, "final-state_part_in_r²SCAN_eV": 0.39}], "in_r²SCAN": {"bader_charge_without_and_with_the_hole_e": [2.43, 2.77], "range_of_the_like_atoms'_initial-state_shifts_from_this_one_eV": [0.0, 0.54], "correction_for_the_hole's_images_already_included_eV": 3.18}}, {"line": "Al 2p3/2", "atom": "Al7", "which_is": "surface Al bonded to 3 N and F", "atoms_like_it_with_itself": 1, "bond_lengths_ang": {"N": [1.86, 1.87, 1.91], "F": [1.92]}, "height_over_the_clean_face's_outermost_heavy_atom_ang": -1.8, "binding_energy_eV": {"r²SCAN": 80.87, "HSE06": 80.93, "PBEsol": 80.66}, "shifts": [{"from": "the substrate's own line", "eV": {"r²SCAN": 0.83, "HSE06": 0.87, "PBEsol": 0.78}, "initial-state_part_in_r²SCAN_eV": 0.56, "final-state_part_in_r²SCAN_eV": 0.27}], "in_r²SCAN": {"bader_charge_without_and_with_the_hole_e": [2.43, 2.69], "correction_for_the_hole's_images_already_included_eV": 3.14}}, {"line": "F 1s", "atom": "F8", "which_is": "surface F bonded to Al", "atoms_like_it_with_itself": 3, "bond_lengths_ang": {"Al": [1.65]}, "height_over_the_clean_face's_outermost_heavy_atom_ang": 0.0, "binding_energy_eV": {"r²SCAN": 690.16, "HSE06": 690.11, "PBEsol": 690.15}, "in_r²SCAN": {"bader_charge_without_and_with_the_hole_e": [-0.85, -0.01], "range_of_the_like_atoms'_initial-state_shifts_from_this_one_eV": [-0.07, 0.14], "correction_for_the_hole's_images_already_included_eV": 3.34}}], "agreement_of_the_functionals": {"shifts_whose_sign_they_agree_on": 5, "shifts_whose_sign_they_disagree_on": 0, "other_shifts_within_0.1_eV_of_zero_in_one_or_more": 1, "their_mean_span": "0.06 eV, or 11% of the shifts' mean size"}, "clean_face's_top_atoms'_binding_energies_in_r²SCAN_eV": ["F bonded to Al, 0.0 Å deep: 690.78", "Al bonded to 3 N and 2 F, 1.7 Å deep: 81.33", "F bonded to 2 Al, 0.5 Å deep: 692.13", "Al bonded to F and 3 N, 1.7 Å deep: 80.08", "Al bonded to F and 3 N, 1.8 Å deep: 80.69"], "structure": {"about": "In Å, with z along the outward normal. The atoms with lines are numbered, and the rest of the species and the slab's nearest atoms follow.", "cell_ang": [[10.752, 0.0, 0.0], [-5.376, 9.311, 0.0], [0.0, 0.0, 24.0]], "atoms": ["Zr1 0.00 0.00 0.00", "Cl2 1.24 -2.12 -0.88", "Cl3 1.54 0.88 1.47", "Al4 1.23 -2.32 -3.16", "F5 -1.23 -0.76 -1.57", "Al6 1.25 -5.46 -3.11", "Al7 -4.13 -2.16 -3.23", "F8 1.29 -5.51 -1.46", "Cl -1.41 2.08 -0.89", "Cl -1.55 -0.83 1.49", "Al -1.45 -0.78 -3.28", "N -5.13 -0.77 -3.95", "N 2.99 -2.33 -3.78", "N -2.35 -2.31 -3.82", "N 0.34 -3.88 -3.73", "N 0.35 -0.77 -3.82", "N 3.05 -5.43 -3.75", "N -5.00 -3.79 -3.71", "N 0.38 -7.05 -3.72", "F -3.76 -0.76 -1.97", "F 1.19 0.77 -1.59", "Al -1.44 2.34 -3.16", "Al -4.14 0.63 -3.23", "N -2.34 0.79 -3.78", "F -1.62 -3.66 -1.50", "Al -5.07 -0.77 -5.77", "Al -2.35 -2.33 -5.70", "Al 0.34 -3.88 -5.63", "Al 3.01 -2.33 -5.66", "Al -5.03 -3.85 -5.63", "Al -6.86 -0.76 -3.22", "N -4.14 -2.32 -6.31", "Al 0.35 -6.99 -5.63", "Al 3.03 -5.42 -5.64"]}, "run_times": ["the ground state of a slab in VASP, in PBEsol and then r²SCAN and then HSE06, with its answer to a field (119 atoms): 822 s on 16 vCPUs (Intel Xeon).", "a core hole of a slab in VASP, in PBEsol and then r²SCAN and then HSE06, 8 runs (119 atoms): 343 to 674 s each on 16 vCPUs (AMD EPYC, Intel Xeon)."]}